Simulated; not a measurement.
{"series": "Guests making the same hops into vacancies of amorphous W₄N, in which only the guest changes", "guest": "Al", "host": "amorphous W₄N", "what": "One Al atom on a site of W, hopping into a vacancy of that site's element beside it. A real glass needn't diffuse by vacancies, which can close up, above all when it's warm.", "method": "Plane-wave PAW DFT in our DFT code, in neutral cells at the host's own lattice, with a Gaussian smearing of 0.1 eV and no vibrational terms. r²SCAN relaxed the atoms to about 0.025 eV/Å, and ran climbing-image elastic bands to 0.06, at the one k-point (¼, ¼, ¼) and without the program's default test that a top has only one unstable direction. Its energies are single points with a search for lower electronic states, on a shifted 2×2×2 mesh, with a smooth cutoff centred on 510 eV, and are extrapolated to no smearing. PBEsol and RPBE have the same structures, scaled to the host's volume in that functional, with no relaxation or search of their own, so a very low barrier can come out negative. They start from r²SCAN's state, or for a foreign guest from V to Ni afresh, with a moment on it.", "search": "The learned potential PET-MAD-S 1.6 tried 24 random vacancies, each with up to three of its nearest like atoms. 24 stayed open at both ends of a hop with a barrier, and each took its easiest such hop. r²SCAN ran 12 of them for the host's own atom, and these are among those that it confirmed. So they aren't a fair sample of all its sites, and probably favour that atom over a guest. A guest starts from that atom's band. The potential also relaxed three bowed paths for it, and r²SCAN ran the lowest that went another way, if that was about as low. Other neighbours' hops, and the vacancy's way back round the guest, weren't tried.", "definitions": "The substitution energy is that of exchanging a host atom for the guest, with both elements as reservoirs. It and the binding count from any lower state to which the host relaxed once its atom was put back (host_settled_by_eV). A vacancy's formation energy is against its own element too. The binding is positive where the guest makes the vacancy cheaper to form. The barrier is the path's top over its start. The activation over the host's own atom is the guest's barrier, less that atom's on the same hop and less the binding. An element's reference is its crystal, relaxed in each functional: face-centred cubic Al; body-centred cubic W. A rate is (kT/h) exp(−barrier/kT), with that prefactor assumed, for a guest that is already at the start. It ignores the hop back, and so is no rate of diffusion. Neighbours lie within 0.45 Å of the sum of the two covalent radii. Charges and volumes are Bader's, and are null where the program warned of unstable basins at or beside the guest, and for Be, whose charges proved erratic. Moments are Hirshfeld's, and in a host that is otherwise no magnet a small one on the cell alone may be an artefact. atoms_near lists those within 3.6 Å of the guest, by their x, y and z from it in Å. band is at the one k-point, and gives each image's distance of the guest from its start in Å, and its energy in eV. Of the other bands, an unfinished one was usually stopped as too high, so its top is no saddle, and one to no well ends under 0.05 eV below its top. band's_warnings are the program's own codes. estimated_change_at_a_relaxed_volume_eV comes from the pressures and the bulk modulus, and isn't included in any value.", "lab_check": "This sort of host hasn't been checked. In metallic glasses, changes between guests in the main method's mean activation over the host's own atom missed those in measured activation energies of diffusion by 105% of their size.", "known_errors": "Sites differ, and one guest's barriers in one host scatter by a median 60% of their mean. A missed path leaves a barrier too high. Twice as many bowed paths from another seed moved 48 barriers by a mean of 0.000 eV (0.0% of their mean size). Going from the one k-point to the mesh moved 1309 barriers of voids and vacancies by a mean of 0.05 eV (5% of their mean size), and a 3×3×3 mesh then moved 16 voids' barriers by a mean of 0.02 eV (1% of their mean size). VASP's r²SCAN, on the same structures, differed from 23 barriers by a mean of 0.005 eV (0.5% of their mean size). The test of a top's order left 13 voids' barriers unchanged, 12 of them in metallic glasses. Three more, in trial cells of nitrides, gave no comparison, as the repeat found a lower start. No larger cell was tried.", "the_host": {"cells": "3 periodic cells with no surface, chosen from four or five for a low energy and no strong Bragg peak, though so small a cell can be partly ordered or demixed. Learned potentials quenched them from the melt (NEP89, under 1 GPa, at about 200 and 600 K/ps; PET-MAD-S 1.6 at about 1000 K/ps), with springs to keep hot anions from pairing. The learned PET-MAD-S 1.6 annealed each briefly and kept whichever of 550 or more local disturbances, swaps of unlike atoms among them, lowered it, and r²SCAN relaxed it to about zero stress. Such a glass can still settle further, and a deposited film can be more porous, less pure or crystalline.", "atoms_in_a_cell": {"N": 20, "W": 80}, "in_r²SCAN_without_spin": {"density_g_cm3": 17.42, "one_cell's_rough_bulk_modulus_GPa": 300, "states_at_the_Fermi_level_per_eV_and_atom": 0.53, "mean_Bader_charges_e": {"N": -1.56, "W": 0.39}}}, "over_the_hops": {"on_W_sites": {"substitution_energy_eV": {"count": 4, "mean": {"r²SCAN": -0.5, "PBEsol": -0.44, "RPBE": -0.39}, "r²SCAN's_range": [-0.76, 0.08], "r²SCAN's_standard_error": 0.2, "methods'_agreement_beyond_0.05_eV": {"on_each_member's_sign": {"agree": 4, "disagree": 0}, "on_each_pair's_order": {"agree": 5, "disagree": 0, "too_close_to_tell": 1}}}, "binding_to_the_vacancy_eV": {"count": 3, "mean": {"r²SCAN": 0.2, "PBEsol": 0.19, "RPBE": 0.19}, "r²SCAN's_range": [-0.16, 0.49], "r²SCAN's_standard_error": 0.19, "methods'_agreement_beyond_0.05_eV": {"on_each_member's_sign": {"agree": 3, "disagree": 0}, "on_each_pair's_order": {"agree": 3, "disagree": 0}}}, "barrier_eV": {"count": 3, "mean": {"r²SCAN": 0.42, "PBEsol": 0.32, "RPBE": 0.36}, "r²SCAN's_range": [0.26, 0.7], "r²SCAN's_standard_error": 0.14, "methods'_agreement_beyond_0.05_eV": {"on_each_member's_sign": {"agree": 3, "disagree": 0}, "on_each_pair's_order": {"agree": 2, "disagree": 0, "too_close_to_tell": 1}}}, "activation_over_the_host's_own_atom_eV": {"count": 3, "mean": {"r²SCAN": -0.64, "PBEsol": -0.6, "RPBE": -0.63}, "r²SCAN's_range": [-0.95, -0.33], "r²SCAN's_standard_error": 0.18, "methods'_agreement_beyond_0.05_eV": {"on_each_member's_sign": {"agree": 3, "disagree": 0}, "on_each_pair's_order": {"agree": 3, "disagree": 0}}}}}, "hops": [{"hop": 1, "cell": 1, "between_sites_of": "W", "barrier_eV": {"r²SCAN": 0.7, "PBEsol": 0.6, "RPBE": 0.61}, "end_over_start_eV": {"r²SCAN": -0.38, "PBEsol": -0.39, "RPBE": -0.38}, "substitution_energy_eV": {"r²SCAN": -0.76, "PBEsol": -0.62, "RPBE": -0.61}, "binding_to_the_vacancy_eV": {"r²SCAN": -0.16, "PBEsol": -0.11, "RPBE": -0.12}, "activation_over_the_host's_own_atom_eV": {"r²SCAN": -0.63, "PBEsol": -0.65, "RPBE": -0.66}, "barrier_of_the_host's_own_atom_eV": {"r²SCAN": 1.49, "PBEsol": 1.36, "RPBE": 1.4}, "vacancy's_formation_energy_with_no_guest_eV": {"r²SCAN": 2.78, "PBEsol": 2.84, "RPBE": 2.61}, "log10_of_the_hop's_rate_per_s": {"100 °C": {"r²SCAN": 3.4, "PBEsol": 4.8, "RPBE": 4.6, "spread": 1.4}, "400 °C": {"r²SCAN": 7.9, "PBEsol": 8.7, "RPBE": 8.6, "spread": 0.8}}, "in_r²SCAN": {"with_no_vacancy": {"distance_from_the_site_Å": 0.1, "neighbours": {"W": {"count": 12, "shortest_Å": 2.59, "mean_Å": 2.78}}, "charge_e": 1.99, "volume_Å³": 5.1, "moment_μB": 0.0}, "at_the_start": {"neighbours": {"W": {"count": 11, "shortest_Å": 2.57, "mean_Å": 2.82}}, "charge_e": null, "moment_μB": 0.0, "atoms_near": "W -1.41 -1.58 1.46; W 1.54 1.46 -1.66; W 2.65 0.12 0.57; W -0.59 -0.16 -2.65; W 0.57 0.14 2.70; W -2.66 -0.32 -0.71; W -0.88 2.41 -1.06; W 1.09 2.46 1.08; W 1.93 -1.53 -1.54; W -0.63 -2.58 -1.27; W 1.76 -2.08 1.80"}, "at_the_top": {"neighbours": {"W": {"count": 8, "shortest_Å": 2.59, "mean_Å": 2.83}}, "charge_e": 1.64, "volume_Å³": 7.9, "moment_μB": 0.0, "atoms_near": "W -0.24 1.90 -1.74; W -0.77 -2.32 0.86; W 1.76 1.87 0.62; W 1.33 -0.55 2.25; W -2.10 -1.05 -1.29; W 2.09 0.75 -2.15; W 3.11 -0.55 0.01; W 0.02 -0.84 -3.08; W -2.98 1.49 -0.44; W -0.71 3.21 0.76; W -3.21 -0.67 1.20; N 2.10 1.34 2.55; W -1.58 -0.70 3.14"}, "moving_most_across_the_top": "the guest", "at_the_end": {"neighbours": {"W": {"count": 11, "shortest_Å": 2.69, "mean_Å": 2.79}}, "charge_e": 1.68, "volume_Å³": 6.8, "moment_μB": 0.0}, "jump_Å": 2.28, "neighbours_left_behind": 6, "other_atoms_that_moved_over_1_Å": [], "band": [[0.0, 0.0], [0.0, 0.06], [0.4, 0.26], [1.1], [1.7, 0.16], [2.2, -0.37], [2.3, -0.52]], "moved_with_spin": false, "rise_in_the_cell's_pressure_from_start_to_top_GPa": -0.07, "estimated_change_at_a_relaxed_volume_eV": {"barrier": 0.0}}}, {"hop": 2, "cell": 1, "between_sites_of": "W", "barrier_eV": {"r²SCAN": 0.26, "PBEsol": 0.16, "RPBE": 0.24}, "end_over_start_eV": {"r²SCAN": -1.37, "PBEsol": -1.42, "RPBE": -1.39}, "substitution_energy_eV": {"r²SCAN": 0.08, "PBEsol": 0.17, "RPBE": 0.12}, "binding_to_the_vacancy_eV": {"r²SCAN": 0.49, "PBEsol": 0.4, "RPBE": 0.42}, "activation_over_the_host's_own_atom_eV": {"r²SCAN": -0.95, "PBEsol": -0.77, "RPBE": -0.82}, "barrier_of_the_host's_own_atom_eV": {"r²SCAN": 0.72, "PBEsol": 0.54, "RPBE": 0.64}, "vacancy's_formation_energy_with_no_guest_eV": {"r²SCAN": 2.78, "PBEsol": 2.98, "RPBE": 2.64}, "log10_of_the_hop's_rate_per_s": {"100 °C": {"r²SCAN": 9.4, "PBEsol": 10.7, "RPBE": 9.7, "spread": 1.3}, "400 °C": {"r²SCAN": 11.2, "PBEsol": 12.0, "RPBE": 11.4, "spread": 0.8}}, "in_r²SCAN": {"with_no_vacancy": {"distance_from_the_site_Å": 0.0, "neighbours": {"N": {"count": 2, "shortest_Å": 2.0, "mean_Å": 2.04}, "W": {"count": 12, "shortest_Å": 2.67, "mean_Å": 2.96}}, "charge_e": 1.88, "volume_Å³": 6.2, "moment_μB": 0.0}, "at_the_start": {"neighbours": {"N": {"count": 2, "shortest_Å": 2.0, "mean_Å": 2.01}, "W": {"count": 9, "shortest_Å": 2.67, "mean_Å": 2.91}}, "charge_e": 2.0, "volume_Å³": 6.2, "moment_μB": 0.0, "atoms_near": "N 1.01 0.99 -1.41; N 0.33 -1.97 -0.34; W -0.62 2.32 -1.18; W -0.55 0.40 2.61; W -1.80 -2.12 0.02; W 0.31 -2.14 1.83; W 0.58 2.46 1.32; W -2.50 0.14 -1.44; W 0.04 0.11 -3.06; W 2.41 -2.04 -0.25; W -2.44 1.86 0.98; W -0.80 -2.16 -2.36; W 2.87 0.34 -1.61"}, "at_the_top": {"neighbours": {"N": {"count": 2, "shortest_Å": 1.99, "mean_Å": 2.01}, "W": {"count": 9, "shortest_Å": 2.7, "mean_Å": 2.91}}, "charge_e": 2.0, "volume_Å³": 6.3, "moment_μB": 0.0, "atoms_near": "N 0.90 1.01 -1.45; N 0.14 -2.01 -0.36; W -0.71 0.38 2.58; W -0.72 2.31 -1.21; W -2.04 -1.92 0.08; W 0.42 2.46 1.31; W 0.13 -2.18 1.81; W -2.49 0.20 -1.60; W 2.24 -2.09 -0.27; W -0.05 0.08 -3.09; W 2.73 0.28 -1.62; W -2.62 1.77 0.92; W -0.93 -2.17 -2.30"}, "moving_most_across_the_top": "N, 3.7 Å from the guest", "at_the_end": {"neighbours": {"W": {"count": 12, "shortest_Å": 2.68, "mean_Å": 2.94}}, "charge_e": 1.5, "volume_Å³": 8.8, "moment_μB": 0.0}, "jump_Å": 2.61, "neighbours_left_behind": 7, "other_atoms_that_moved_over_1_Å": [], "band": [[0.0, 0.0], [0.1, 0.2], [0.4, 0.16], [0.8, 0.12], [1.3, -0.17], [1.8, -0.61], [2.3, -1.2], [2.6, -1.42], [2.6, -1.39], [2.6, -1.26], [2.6, -1.28]], "band's_warnings": ["neb_end_point"], "moved_with_spin": false, "rise_in_the_cell's_pressure_from_start_to_top_GPa": -0.41, "estimated_change_at_a_relaxed_volume_eV": {"barrier": -0.02}}}, {"hop": 3, "cell": 2, "between_sites_of": "W", "barrier_eV": {"r²SCAN": 0.31, "PBEsol": 0.21, "RPBE": 0.23}, "end_over_start_eV": {"r²SCAN": 0.26, "PBEsol": 0.21, "RPBE": 0.22}, "substitution_energy_eV": {"r²SCAN": -0.6, "PBEsol": -0.45, "RPBE": -0.45}, "binding_to_the_vacancy_eV": {"r²SCAN": 0.25, "PBEsol": 0.29, "RPBE": 0.27}, "activation_over_the_host's_own_atom_eV": {"r²SCAN": -0.33, "PBEsol": -0.38, "RPBE": -0.41}, "barrier_of_the_host's_own_atom_eV": {"r²SCAN": 0.39, "PBEsol": 0.3, "RPBE": 0.37}, "vacancy's_formation_energy_with_no_guest_eV": {"r²SCAN": 1.91, "PBEsol": 2.06, "RPBE": 1.84}, "log10_of_the_hop's_rate_per_s": {"100 °C": {"r²SCAN": 8.7, "PBEsol": 10.1, "RPBE": 9.8, "spread": 1.4}, "400 °C": {"r²SCAN": 10.8, "PBEsol": 11.6, "RPBE": 11.4, "spread": 0.8}}, "in_r²SCAN": {"with_no_vacancy": {"distance_from_the_site_Å": 0.1, "neighbours": {"W": {"count": 11, "shortest_Å": 2.57, "mean_Å": 2.81}}, "charge_e": 1.7, "volume_Å³": 6.8, "moment_μB": 0.0}, "at_the_start": {"neighbours": {"W": {"count": 10, "shortest_Å": 2.68, "mean_Å": 2.89}}, "charge_e": 1.36, "volume_Å³": 9.8, "moment_μB": 0.0, "atoms_near": "W 1.54 2.01 0.87; W 1.04 -0.70 2.46; W -0.16 -2.35 -1.54; W -0.89 0.66 -2.59; W -1.33 -2.24 1.08; W 1.94 1.27 -1.75; W -2.61 -0.95 -0.86; W -0.68 2.66 -0.96; W 1.51 -2.60 0.65; W 3.14 -0.27 0.41; N 2.83 -1.97 -0.74"}, "at_the_top": {"neighbours": {"W": {"count": 8, "shortest_Å": 2.71, "mean_Å": 2.94}}, "charge_e": 1.26, "volume_Å³": 10.6, "moment_μB": 0.0, "atoms_near": "W 2.21 1.56 0.18; W 1.73 -1.21 1.79; W -0.66 -2.65 0.42; W -0.04 2.25 -1.64; W -1.98 -1.38 -1.53; W -0.15 3.02 0.80; N -3.09 0.26 -0.57; W -2.50 2.01 0.41; W -0.25 0.26 -3.25; W -2.97 -0.75 1.23; W -1.50 1.13 2.76; W 0.48 -2.67 -2.15; W 1.38 1.65 2.73"}, "moving_most_across_the_top": "the guest", "at_the_end": {"neighbours": {"W": {"count": 11, "shortest_Å": 2.72, "mean_Å": 2.94}}, "charge_e": 1.34, "volume_Å³": 9.7, "moment_μB": 0.0}, "jump_Å": 1.59, "neighbours_left_behind": 5, "other_atoms_that_moved_over_1_Å": [], "band": [[0.0, 0.0], [0.2, 0.05], [0.5, 0.18], [0.7, 0.28], [1.0, 0.32], [1.3, 0.29], [1.6, 0.24]], "moved_with_spin": false, "rise_in_the_cell's_pressure_from_start_to_top_GPa": -0.14, "estimated_change_at_a_relaxed_volume_eV": {"barrier": -0.01}}}, {"hop": 4, "cell": 3, "between_sites_of": "W", "no_barrier": "The guest hardly rests at its start, as its path rises by under 0.05 eV, on the band or in the single points.", "no_binding": "The guest's places with and without the vacancy are 1.0 Å apart, so the difference between two sites might count as binding.", "substitution_energy_eV": {"r²SCAN": -0.72, "PBEsol": -0.84, "RPBE": -0.61}, "barrier_of_the_host's_own_atom_eV": {"r²SCAN": 0.61, "PBEsol": 0.49, "RPBE": 0.56}, "vacancy's_formation_energy_with_no_guest_eV": {"r²SCAN": 2.11, "PBEsol": 2.2, "RPBE": 1.99}, "in_r²SCAN": {"with_no_vacancy": {"distance_from_the_site_Å": 0.5, "neighbours": {"N": {"count": 1, "shortest_Å": 2.06, "mean_Å": 2.06}, "W": {"count": 8, "shortest_Å": 2.63, "mean_Å": 2.77}}, "charge_e": 1.42, "volume_Å³": 8.6, "moment_μB": 0.0}, "at_the_start": {"neighbours": {"W": {"count": 8, "shortest_Å": 2.66, "mean_Å": 3.0}}, "charge_e": 0.96, "volume_Å³": 13.5, "moment_μB": 0.0, "atoms_near": "W -1.31 -0.13 2.31; W 0.77 -0.74 -2.48; W 2.13 1.83 -0.78; W 1.29 1.90 2.01; N 2.45 -1.44 1.22; W 0.75 -2.65 1.41; W -1.53 -1.86 -2.00; W -2.42 -1.99 0.54; W 2.92 -1.06 -0.90; N -1.68 2.20 -1.90; W -1.31 2.69 1.60; N 0.71 3.26 -0.99; W 3.33 0.40 1.26; W 0.22 2.28 -2.77"}}}], "run_times": ["r²SCAN relaxations and elastic bands in our DFT code, for a hop into a vacancy, 3 runs (99 atoms): 30 to 52 s each on one H200.", "searches for lower electronic states, and single points in r²SCAN, PBEsol and RPBE, in our DFT code, 11 runs (99 to 100 atoms): 28 to 107 s each on one H200.", "a search for paths on the learned potential PET-MAD-S 1.6, 4 runs (99 atoms): 284 to 824 s each on 4 vCPUs (AMD EPYC, Intel Xeon).", "r²SCAN relaxations and elastic bands in our DFT code, for a hop into a vacancy, 4 runs (99 atoms): 305 to 549 s each on 16 vCPUs (AMD EPYC).", "r²SCAN relaxations in our DFT code, of a guest on the host's site, 4 runs (100 atoms): 149 to 172 s each on 8 vCPUs (AMD EPYC, Intel Xeon).", "searches for lower electronic states, and single points in r²SCAN, PBEsol and RPBE, in our DFT code, 4 runs (100 atoms): 877 to 1,002 s each on 16 vCPUs (AMD EPYC).", "r²SCAN relaxations and elastic bands in our DFT code, for a hop into a vacancy (99 atoms): 34 s on one H100.", "r²SCAN relaxation of an element's crystal in our DFT code, 2 runs (1 atoms): 6 to 9 s each on 8 vCPUs (AMD EPYC).", "PBEsol relaxation of an element's crystal in our DFT code, 2 runs (1 atoms): 5 to 7 s each on 8 vCPUs (AMD EPYC).", "RPBE relaxation of an element's crystal in our DFT code, 2 runs (1 atoms): 6 to 8 s each on 8 vCPUs (AMD EPYC)."]}